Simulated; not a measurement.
{"formula": "NiPd5", "space_group": "Cmmm", "property": "Bader charges", "method": {"name": "r²SCAN, with Bader's analysis of the density", "program": "our DFT code", "known_error": "In our tests on over 100 crystals, our DFT code's and VASP's mean charges of an element differed by 0.01 e in the median, and by about 0.3 e at most, in perchlorates, where our DFT code's match a calculation with all the electrons."}, "notes": ["A Bader charge is not an oxidation state: in a salt it's usually smaller, and in an alloy it also counts how the atoms share the space.", "Our own script averages the atoms' charges, and gives any maximum of the density on a bond between two like atoms of a non-metal or metalloid to those atoms.", "Electrons between the atoms, as in an electride, count as an atom's unless the density has a maximum there.", "The remaining notes are on the crystal's structure and ground state.", "r²SCAN can give a metal moments that are too large, or that the real one lacks, and can choose the wrong order."], "caution": "The crystal's structure or ground state is in some doubt; see the notes after the results.", "structure": {"cell": {"a": 3.857, "b": 11.526, "c": 3.872}, "sites": [["Ni", "2a", 0, 0, 0], ["Pd", "2c", 0.5, 0, 0.5], ["Pd", "4i", 0, 0.3378, 0], ["Pd", "4j", 0, 0.1631, 0.5]], "relaxed_in": "r²SCAN", "starting_structure": "a calculated one from the Alexandria database"}, "values": {"mean_charges_e": {"Ni": 0.4, "Pd": -0.08}, "mean_basin_volumes_Å3": {"Ni": 11.1, "Pd": 15.0}}, "ground_state": {"method": "r²SCAN", "program": "our DFT code", "energy_above_hull_meV_per_atom": 24, "magnetic_order": "ferromagnetic", "kind_of_order_is_decided_in_this_method": false}, "notes_on_the_results": {"notes": ["The remaining notes are on the crystal's structure and ground state.", "Another structure of this formula, one from Alexandria in space group P4/mmm, lies 20 meV per atom below the crystal.", "The magnetic order is undecided, since the lowest states are too close to rank with confidence."]}, "run_times": {"this_property": ["Our DFT code, r²SCAN single point with Bader charges (6 atoms, 1,536 k-points, spin-polarised): 56 s on 16 vCPUs (AMD EPYC)."]}}